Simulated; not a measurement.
{"formula": "Mn2NbV3O12", "space_group": "Pm", "property": "magnetic ordering temperature, exchange couplings and magnons", "method": {"name": "r²SCAN+U (U = 1.7 eV on Mn and 1 eV on V) fit to collinear orders' energies, with a classical Monte Carlo", "program": "The DFT code and UppASD 6.0.2", "known_error": "On oxides and fluorides with a U it was mostly too low, and came within a quarter of the measured ordering temperature for 7 of 9 in our first test but only 1 of 11 in a second, where it gave 0.1 to 2 times the measured one, and it was far too high for a ferromagnetic iodide."}, "notes": ["These values belong to the calculated collinear order, which may well not be the real one, and another order would have others.", "The couplings are from the energies of collinear orders, with the relaxed crystal held. 16 runs were made, in cells of up to 36 atoms. The k-meshes have 24 to 48 points.", "The model leaves out anisotropy, which can hold a collinear order against a small gain.", "The Curie–Weiss temperature is much rougher than an ordering temperature, and can have the wrong sign where couplings compete.", "A coupling's neighbours are the number of such pairs that an atom of its first site has, on average.", "With the same couplings, quantum spins S would have mean-field and Curie–Weiss temperatures (S + 1)/S times as large as these classical ones.", "With a U the couplings and magnons may still be too strong. Classical spins order too low, which can hide that in the temperature.", "An element's sites are numbered as they come in the structure.", "The remaining notes are on the crystal's structure and ground state.", "In our tests on oxides of divalent Mn or Ni, the gap in r²SCAN with a U was mostly too narrow, by up to 1.8 eV.", "r²SCAN+U can choose the wrong magnetic order, or give one to a crystal that really has none."], "caution": "Some of these results are doubtful; see the notes after them.", "values": {"curie_temperature_K": null, "mean_field_temperature_K": null, "curie_weiss_temperature_K": 47, "model_keeps_the_order": false, "magnon_bandwidth_meV": null, "mean_spins_with_what_they_induce_μB": {"Mn1": 5.0, "Mn2": 5.0}, "chief_couplings": [{"pair": "Mn1–Mn1", "distance_Å": 3.58, "neighbours": 2, "J_meV": 5.7}, {"pair": "Mn1–Mn1", "distance_Å": 6.76, "neighbours": 2, "J_meV": -0.35}, {"pair": "Mn2–Mn2", "distance_Å": 3.58, "neighbours": 2, "J_meV": 3.59}, {"pair": "Mn2–Mn2", "distance_Å": 6.76, "neighbours": 2, "J_meV": -0.08}, {"pair": "Mn1–Mn2", "distance_Å": 4.96, "neighbours": 2, "J_meV": 1.11}, {"pair": "Mn1–Mn2", "distance_Å": 5.15, "neighbours": 2, "J_meV": 0.48}, {"pair": "Mn1–Mn2", "distance_Å": 6.71, "neighbours": 2, "J_meV": 0.06}]}, "structure": {"cell": {"a": 6.762, "b": 3.577, "c": 9.171, "beta": 109.07}, "sites": [["Mn", "1a", 0, 0, 0], ["Mn", "1b", 0.4787, 0.5, 0.494], ["Nb", "1a", 0.4461, 0, 0.8162], ["V", "1a", 0.5412, 0, 0.1893], ["V", "1b", 0.0132, 0.5, 0.682], ["V", "1b", 0.9457, 0.5, 0.3061], ["O", "1a", 0.0972, 0, 0.6877], ["O", "1a", 0.3222, 0, 0.0292], ["O", "1a", 0.4471, 0, 0.3357], ["O", "1a", 0.522, 0, 0.6427], ["O", "1a", 0.6888, 0, 0.9784], ["O", "1a", 0.8609, 0, 0.3022], ["O", "1b", 0.0379, 0.5, 0.1577], ["O", "1b", 0.1581, 0.5, 0.4649], ["O", "1b", 0.3397, 0.5, 0.8045], ["O", "1b", 0.6227, 0.5, 0.1969], ["O", "1b", 0.7967, 0.5, 0.5294], ["O", "1b", 0.9412, 0.5, 0.8409]], "relaxed_in": "r²SCAN+U (U = 1.7 eV on Mn and 1 eV on V)", "starting_structure": "a calculated one from the Open Quantum Materials Database"}, "ground_state": {"method": "r²SCAN+U", "program": "dft", "energy_above_hull_meV_per_atom": 22, "magnetic_order": "ferromagnetic", "kind_of_order_is_decided_in_this_method": false}, "notes_on_the_results": {"notes": ["They are fitted to E = −Σ J e·e over pairs of unit vectors, so a positive J favours parallel spins. There are 7 couplings, out to 6.8 Å, which take in those of longer bonds. The model lacks a coupling between spins two steps apart along a row of neighbours, at 7.2 Å, which no order in a merely doubled cell can show. The fit misses the energies by 0.00 meV per spin, where those energies span 11 meV per spin. One of the orders lies 0.31 meV per spin below the calculated order.", "All of one atom's couplings add up to: Mn1 +14.0, Mn2 +10.3 meV.", "Cooled in UppASD, the model ends in another collinear order, 0.31 meV per spin below this order. That gain is 4.9% of the cooled state's energy. In that state the Mn1–Mn2 pairs at 6.71 Å that are parallel in this order have a mean cosine of −1.00, and the Mn1–Mn1 pairs at 6.76 Å that are parallel in this order have a mean cosine of −1.00.", "In a classical Monte Carlo (UppASD) the cooled state orders at 25 K, against 53 K in mean field. Since that state isn't the collinear order that was calculated, neither of its temperatures is given as a value. In one direction its order has next to no stiffness, since its layers or chains are hardly coupled or since couplings cancel, and a lone layer or chain of such spins never quite orders. So the Monte Carlo's figure is only an estimate: the temperature at which the order spreads across the finite sample that was simulated, or across one of its layers. Whether and where the real crystal orders would depend on its anisotropy and on quantum fluctuations, which are left out.", "The remaining notes are on the crystal's structure and ground state.", "The magnetic order is undecided, since the lowest states are too close to rank with confidence.", "The gap depends on the order: in r²SCAN+U and on the same k-points, another state, with opposed spins and no net moment, has a gap that is 0.24 eV wider."]}, "run_times": {"this_property": ["r²SCAN+U single point, 2 runs (18 atoms, 48 k-points, spin-polarised): 19 to 27 s each on 4 vCPUs (AMD EPYC).", "r²SCAN+U single point, 14 runs (36 atoms, spin-polarised): from 15 s (24 k-points) to 36 s (30 k-points) on 16 vCPUs (AMD EPYC), summing to 4.7 min.", "UppASD, classical Heisenberg Monte Carlo temperature scan with the model's ground state (2 spins and 10 couplings per cell, supercells of some thousands of spins): 28 s on 16 vCPUs (AMD EPYC).", "Together these used 85 vCPU-minutes."]}}